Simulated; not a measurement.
{"formula": "Na3OCl", "space_group": "Pm-3m", "property": "point defect", "of": {"defect": "interstitial Cl"}, "method": {"name": "r²SCAN supercell at one k-point, searched from several starting structures in PBEsol, corrected for its size, and set against HSE06's band edges", "program": "VASP 6.6.1, with our DFT code for the band edges and the permittivity, and pydefect 0.10.1 for the correction"}, "notes": ["Cl₂ and O₂ are taken as no richer than at 1000 K and 1 bar, and all else is at 0 K.", "Only its likeliest places were calculated, so a lower one may have been missed. Only the nearest neighbours are listed, so longer bonds may be left out. HSE06 often makes so wide a gap too narrow, by a few tenths of an eV or, in the widest, by over 2 eV, so levels may lie further from one edge or both than is given, and one just inside the true gap may be missed. The edges' error also passes into the formation energies of charged states, and of those with a shallow or localised carrier.", "The remaining notes are on the crystal's structure and ground state.", "The gap in r²SCAN is typically 20 to 30% too narrow, by our tests."], "caution": "Some of these results are doubtful; see the notes after them.", "structure": {"cell": {"a": 4.466}, "sites": [["Na", "3c", 0, 0.5, 0.5], ["O", "1b", 0.5, 0.5, 0.5], ["Cl", "1a", 0, 0, 0]], "relaxed_in": "r²SCAN", "starting_structure": "a measured one from the Crystallography Open Database"}, "values": {"host_band_gap_eV": 3.58, "stable_charges": [1, -1], "transition_levels": [{"charges": "+1/-1", "above_valence_band_eV": 0.86, "below_conduction_band_eV": 2.72}], "formation_energy_with_fermi_level_at_valence_band_top_eV": {"+1": 2.29, "0": 3.77, "-1": 4.01}, "formation_energy_with_fermi_level_in_mid_gap_eV": 2.22, "growth_for_these_energies": {"favours_the_defect": "most", "chemical_potentials_from_elements_at_0_K_eV": {"Cl": -2.71}, "in_equilibrium_with": ["the phases into which the crystal would decompose, in its place", "O₂ gas at 1000 K and 1 bar", "solid NaCl from the Materials Project", "solid Na₂O from the Materials Project"]}, "opposite_growth": {"chemical_potentials_from_elements_at_0_K_eV": {"Cl": -4.2}, "in_equilibrium_with": ["the phases into which the crystal would decompose, in its place", "elemental Na", "solid NaCl from the Materials Project"], "adds_to_formation_energy_eV": 1.48}}, "ground_state": {"method": "r²SCAN", "program": "our DFT code", "energy_above_hull_meV_per_atom": 7, "magnetic_order": "none"}, "notes_on_the_results": {"notes": ["Charges from +1 to −1 were calculated, in a supercell of 50 atoms whose images lie 10.0 Å apart. There, at one mean-value k-point, away from Γ, VASP relaxed 13 defect structures with PBEsol, and then, with r²SCAN, the best at each charge that the defect held. A relaxation stops, often at its first step in the second functional, once it is predicted to gain under 4 meV more in the first or 8 meV in the second, and that gain is counted. One that runs out of steps may have up to 50 meV left. The size correction (after Kumagai and Oba) uses a static permittivity of 14.5.", "Aligned by the mean electrostatic potential, HSE06's valence-band top lies 0.78 eV below r²SCAN's, and its conduction-band bottom 0.09 eV above r²SCAN's, whose gap is 2.71 eV with the supercell's settings. Unless it is said below, a deep level stays put while those edges move, so its depth changes by that edge's shift.", "The level (+1/−1) takes more than one electron at once (negative U), and there the charge 0 lies 0.62 eV higher.", "At a charge of −1, it has 4 Na at 2.53 Å and 1 Cl at 3.05 Å, and 2 Cl atoms have moved 0.8 to 1.0 Å away from it. At a charge of +1, it has 1 O at 1.74 Å, and 4 Na atoms have moved 0.6 to 0.8 Å away from it.", "These energies put the crystal 7 meV per atom above its competing phases of other formulas, which is within the functional's error, so it is taken as level with them, which narrows the chemical potentials' range or fixes them. From its element at 0 K, whatever else that would form, it costs 2.71 eV less.", "At a charge of +1 at least one starting structure didn't settle, or rearranged the whole cell, and is left out. Not every starting structure settled in the search for a distortion that traps a hole at a charge of −1, so a lower state at a charge of 0 may have been missed.", "These further numbers aren't settled. At a charge of 0 the search for a trapped hole found one that is bound by 1.88 eV, but without the hole that structure relaxes in PBEsol to 0.13 eV below the counted one at −1. The distortion that traps the hole costs 1.42 eV, so that its light would peak at 0.27 eV.", "Another form of this crystal is 3 meV per atom lower, so this one may be unstable to a distortion that this supercell can't hold."], "on_the_method": {"known_error": "This sort of defect wasn't checked systematically, but donors' levels deeper than 0.1 eV were 0.4 eV from measured ones on average, and anion vacancies' 0.6 eV; formation energies were 0.5 eV off for Schottky and Frenkel pairs, nearly all in halides, and a like calculation of neutral oxygen vacancies was 0.8 eV off."}}, "run_times": {"this_property": ["Our DFT code, r²SCAN single point, 2 runs (5 atoms): 3 s (500 k-points) and 4 s (5×5×5 k-mesh) on 4 vCPUs (Intel Xeon).", "Our DFT code, HSE06 single point with band energies (5 atoms, 5×5×5 k-mesh, bands at 2 k-points): 6 s on 16 vCPUs (AMD EPYC).", "Our DFT code, r²SCAN single point with band energies (5 atoms, 256 k-points, bands at 4 k-points): 5 s on 4 vCPUs (Intel Xeon).", "Our DFT code, r²SCAN DFPT Γ-point phonons, permittivity and Born charges with their ground state (5 atoms, 256 k-points, further k-points of its own for the field's response): 31 s on 4 vCPUs (AMD EPYC).", "pydefect, finite-size charge corrections, 20 runs: 2 to 4 s each on 4 vCPUs, summing to 54 s.", "Its runs, timed or not, include those on the perfect crystal, and any on an element, but not those behind its hull of competing phases."]}}